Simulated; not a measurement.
{"series": "A free film of tetragonal (P4₂/nmc) ZrO2 with (001) faces, 6 layers of cations thick, at its crystal's own lattice, with n × (O added as a peroxide) on each face of the cell", "what_changes": "the number n", "about": "These values are gathered from the members' own records, and the series may have further members that aren't given here. A pair of members is compared in the methods that have both. The methods disagree on it if two put it in opposite orders, each by more than any stated margin, and it's otherwise too close to tell if one is within that margin. Signs are counted likewise. A percentage is null where the mean size is within the margin. Agreement between methods doesn't show that they're right.", "quantities": [{"quantity": "the mean surface energy of its two faces, against free O2 at 0 K, in J/m²", "methods_and_checks": ["Single points, in VASP unless another code is named, on r²SCAN+rVV10 structures that the learned potential PET-MAD searched, at 0 K with static nuclei. One-shot HSE06 is HSE06's energy and levels on r²SCAN+rVV10's orbitals, without self-consistency. It hasn't been checked against measurements. A search with twice the effort, from another seed, found a lower form, by over 0.02 J/m², in 3 of 34 films with an ending or moved ions that keep their phase. The largest gain was 0.09 J/m², or 8% of their mean surface energy. The records give the forms so found, but a film with no such start may have missed as much."], "members": [{"member": "n = 1", "note": "The bare film that its change counts from is only metastable, 0.03 J/m² over one that has left the phase, in r²SCAN+rVV10.", "r²SCAN+rVV10": 1.6, "r²SCAN": 1.418, "PBEsol": 1.28, "LDA": 1.38, "one-shot HSE06": 1.407, "HSE06": 1.401}, {"member": "n = 2", "note": "The bare film that its change counts from is only metastable, 0.03 J/m² over one that has left the phase, in r²SCAN+rVV10.", "r²SCAN+rVV10": 2.015, "r²SCAN": 1.919, "PBEsol": 1.626, "LDA": 1.453, "one-shot HSE06": 1.994, "HSE06": 1.979}], "agreement": {"margin": 0.02, "all methods": {"on_each_member's_sign": {"agree": 2, "disagree": 0}, "on_each_pair's_order": {"agree": 1, "disagree": 0}}, "r²SCAN against r²SCAN+rVV10": {"on_each_member's_sign": {"agree": 2, "disagree": 0}, "on_each_pair's_order": {"agree": 1, "disagree": 0}, "mean_difference": -0.139, "mean_absolute_difference_as_percent_of_the_mean_size": 7.7, "mean_absolute_difference_in_changes_between_members_as_percent_of_their_mean_size": 20.7}, "PBEsol against r²SCAN+rVV10": {"on_each_member's_sign": {"agree": 2, "disagree": 0}, "on_each_pair's_order": {"agree": 1, "disagree": 0}, "mean_difference": -0.355, "mean_absolute_difference_as_percent_of_the_mean_size": 19.6, "mean_absolute_difference_in_changes_between_members_as_percent_of_their_mean_size": 16.6}, "LDA against r²SCAN+rVV10": {"on_each_member's_sign": {"agree": 2, "disagree": 0}, "on_each_pair's_order": {"agree": 1, "disagree": 0}, "mean_difference": -0.391, "mean_absolute_difference_as_percent_of_the_mean_size": 21.6, "mean_absolute_difference_in_changes_between_members_as_percent_of_their_mean_size": 82.4}, "one-shot HSE06 against r²SCAN+rVV10": {"on_each_member's_sign": {"agree": 2, "disagree": 0}, "on_each_pair's_order": {"agree": 1, "disagree": 0}, "mean_difference": -0.107, "mean_absolute_difference_as_percent_of_the_mean_size": 5.9, "mean_absolute_difference_in_changes_between_members_as_percent_of_their_mean_size": 41.4}, "HSE06 against r²SCAN+rVV10": {"on_each_member's_sign": {"agree": 2, "disagree": 0}, "on_each_pair's_order": {"agree": 1, "disagree": 0}, "mean_difference": -0.118, "mean_absolute_difference_as_percent_of_the_mean_size": 6.5, "mean_absolute_difference_in_changes_between_members_as_percent_of_their_mean_size": 39.3}}}, {"quantity": "the film's energy over the compound's usual crystal, against free O2 at 0 K, in meV per cation", "methods_and_checks": ["Single points, in VASP unless another code is named, on r²SCAN+rVV10 structures that the learned potential PET-MAD searched, at 0 K with static nuclei. One-shot HSE06 is HSE06's energy and levels on r²SCAN+rVV10's orbitals, without self-consistency. It hasn't been checked against measurements. A search with twice the effort, from another seed, found a lower form, by over 0.02 J/m², in 3 of 34 films with an ending or moved ions that keep their phase. The largest gain was 0.09 J/m², or 8% of their mean surface energy. The records give the forms so found, but a film with no such start may have missed as much."], "members": [{"member": "n = 1", "note": "The bare film that its change counts from is only metastable, 0.03 J/m² over one that has left the phase, in r²SCAN+rVV10.", "r²SCAN+rVV10": 491.1, "r²SCAN": 461.0, "PBEsol": 422.7, "LDA": 425.8, "one-shot HSE06": 474.9, "HSE06": 472.0}, {"member": "n = 2", "note": "The bare film that its change counts from is only metastable, 0.03 J/m² over one that has left the phase, in r²SCAN+rVV10.", "r²SCAN+rVV10": 602.6, "r²SCAN": 595.7, "PBEsol": 515.8, "LDA": 445.3, "one-shot HSE06": 632.7, "HSE06": 627.5}], "agreement": {"margin": 3.0, "all methods": {"on_each_member's_sign": {"agree": 2, "disagree": 0}, "on_each_pair's_order": {"agree": 1, "disagree": 0}}, "r²SCAN against r²SCAN+rVV10": {"on_each_member's_sign": {"agree": 2, "disagree": 0}, "on_each_pair's_order": {"agree": 1, "disagree": 0}, "mean_difference": -18.5, "mean_absolute_difference_as_percent_of_the_mean_size": 3.4, "mean_absolute_difference_in_changes_between_members_as_percent_of_their_mean_size": 20.8}, "PBEsol against r²SCAN+rVV10": {"on_each_member's_sign": {"agree": 2, "disagree": 0}, "on_each_pair's_order": {"agree": 1, "disagree": 0}, "mean_difference": -77.6, "mean_absolute_difference_as_percent_of_the_mean_size": 14.2, "mean_absolute_difference_in_changes_between_members_as_percent_of_their_mean_size": 16.5}, "LDA against r²SCAN+rVV10": {"on_each_member's_sign": {"agree": 2, "disagree": 0}, "on_each_pair's_order": {"agree": 1, "disagree": 0}, "mean_difference": -111.0, "mean_absolute_difference_as_percent_of_the_mean_size": 20.4, "mean_absolute_difference_in_changes_between_members_as_percent_of_their_mean_size": 82.5}, "one-shot HSE06 against r²SCAN+rVV10": {"on_each_member's_sign": {"agree": 2, "disagree": 0}, "on_each_pair's_order": {"agree": 1, "disagree": 0}, "mean_difference": 6.95, "mean_absolute_difference_as_percent_of_the_mean_size": 4.2, "mean_absolute_difference_in_changes_between_members_as_percent_of_their_mean_size": 41.5}, "HSE06 against r²SCAN+rVV10": {"on_each_member's_sign": {"agree": 2, "disagree": 0}, "on_each_pair's_order": {"agree": 1, "disagree": 0}, "mean_difference": 2.9, "mean_absolute_difference_as_percent_of_the_mean_size": 4.0, "mean_absolute_difference_in_changes_between_members_as_percent_of_their_mean_size": 39.5}}}, {"quantity": "the film's gap, in eV", "methods_and_checks": ["Single points, in VASP unless another code is named, on r²SCAN+rVV10 structures that the learned potential PET-MAD searched, at 0 K with static nuclei. One-shot HSE06 is HSE06's energy and levels on r²SCAN+rVV10's orbitals, without self-consistency. The crystals' ionisation energies in HSE06, one-shot or self-consistent, against 9 from photoemission on oxides and GaN: 7% off on average (our mark is 10%), and 3 are too large in size; the changes between them are 71% off (mark 50%), and 24 of 27 go the right way. This missed our marks. A search with twice the effort, from another seed, found a lower form, by over 0.02 J/m², in 3 of 34 films with an ending or moved ions that keep their phase. The largest gain was 0.09 J/m², or 8% of their mean surface energy. The records give the forms so found, but a film with no such start may have missed as much. One-shot gaps are wider than self-consistent ones by 10% in TiO2, 32% in CeO2, and within 5% of them in our other compounds that had both."], "members": [{"member": "n = 1", "note": "The bare film that its change counts from is only metastable, 0.03 J/m² over one that has left the phase, in r²SCAN+rVV10.", "r²SCAN+rVV10": 3.73, "one-shot HSE06": 5.12, "HSE06": 4.99}, {"member": "n = 2", "note": "The bare film that its change counts from is only metastable, 0.03 J/m² over one that has left the phase, in r²SCAN+rVV10.", "r²SCAN+rVV10": 3.0, "one-shot HSE06": 4.4, "HSE06": 4.24}], "agreement": {"margin": 0.05, "all methods": {"on_each_member's_sign": {"agree": 2, "disagree": 0}, "on_each_pair's_order": {"agree": 1, "disagree": 0}}, "one-shot HSE06 against r²SCAN+rVV10": {"on_each_member's_sign": {"agree": 2, "disagree": 0}, "on_each_pair's_order": {"agree": 1, "disagree": 0}, "mean_difference": 1.4, "mean_absolute_difference_as_percent_of_the_mean_size": 41.5, "mean_absolute_difference_in_changes_between_members_as_percent_of_their_mean_size": 1.4}, "HSE06 against r²SCAN+rVV10": {"on_each_member's_sign": {"agree": 2, "disagree": 0}, "on_each_pair's_order": {"agree": 1, "disagree": 0}, "mean_difference": 1.25, "mean_absolute_difference_as_percent_of_the_mean_size": 37.1, "mean_absolute_difference_in_changes_between_members_as_percent_of_their_mean_size": 2.7}}}, {"quantity": "the crystal's ionisation energy through the film's faces, as their mean, in eV", "methods_and_checks": ["Single points, in VASP unless another code is named, on r²SCAN+rVV10 structures that the learned potential PET-MAD searched, at 0 K with static nuclei. One-shot HSE06 is HSE06's energy and levels on r²SCAN+rVV10's orbitals, without self-consistency. The crystals' ionisation energies in HSE06, one-shot or self-consistent, against 9 from photoemission on oxides and GaN: 7% off on average (our mark is 10%), and 3 are too large in size; the changes between them are 71% off (mark 50%), and 24 of 27 go the right way. This missed our marks. A search with twice the effort, from another seed, found a lower form, by over 0.02 J/m², in 3 of 34 films with an ending or moved ions that keep their phase. The largest gain was 0.09 J/m², or 8% of their mean surface energy. The records give the forms so found, but a film with no such start may have missed as much. One-shot gaps are wider than self-consistent ones by 10% in TiO2, 32% in CeO2, and within 5% of them in our other compounds that had both."], "members": [{"member": "n = 1", "note": "The bare film that its change counts from is only metastable, 0.03 J/m² over one that has left the phase, in r²SCAN+rVV10.", "r²SCAN+rVV10": 8.19, "one-shot HSE06": 8.92, "HSE06": 8.95}, {"member": "n = 2", "note": "The bare film that its change counts from is only metastable, 0.03 J/m² over one that has left the phase, in r²SCAN+rVV10.", "r²SCAN+rVV10": 8.34, "one-shot HSE06": 9.06, "HSE06": 9.13}], "agreement": {"margin": 0.05, "all methods": {"on_each_member's_sign": {"agree": 2, "disagree": 0}, "on_each_pair's_order": {"agree": 1, "disagree": 0}}, "one-shot HSE06 against r²SCAN+rVV10": {"on_each_member's_sign": {"agree": 2, "disagree": 0}, "on_each_pair's_order": {"agree": 1, "disagree": 0}, "mean_difference": 0.725, "mean_absolute_difference_as_percent_of_the_mean_size": 8.8, "mean_absolute_difference_in_changes_between_members_as_percent_of_their_mean_size": 6.7}, "HSE06 against r²SCAN+rVV10": {"on_each_member's_sign": {"agree": 2, "disagree": 0}, "on_each_pair's_order": {"agree": 1, "disagree": 0}, "mean_difference": 0.775, "mean_absolute_difference_as_percent_of_the_mean_size": 9.4, "mean_absolute_difference_in_changes_between_members_as_percent_of_their_mean_size": 20.0}}}, {"quantity": "the energy of the change from the bare film, against free O2 at 0 K, in eV for each (O added as a peroxide)", "methods_and_checks": ["Single points, in VASP unless another code is named, on r²SCAN+rVV10 structures that the learned potential PET-MAD searched, at 0 K with static nuclei. One-shot HSE06 is HSE06's energy and levels on r²SCAN+rVV10's orbitals, without self-consistency. It hasn't been checked against measurements. A search with twice the effort, from another seed, found a lower form, by over 0.02 J/m², in 3 of 34 films with an ending or moved ions that keep their phase. The largest gain was 0.09 J/m², or 8% of their mean surface energy. The records give the forms so found, but a film with no such start may have missed as much."], "members": [{"member": "n = 1", "note": "The bare film that its change counts from is only metastable, 0.03 J/m² over one that has left the phase, in r²SCAN+rVV10.", "r²SCAN+rVV10": -0.078, "r²SCAN": 0.054, "PBEsol": -0.12, "LDA": -0.458, "one-shot HSE06": 0.222, "HSE06": 0.206}, {"member": "n = 2", "note": "The bare film that its change counts from is only metastable, 0.03 J/m² over one that has left the phase, in r²SCAN+rVV10.", "r²SCAN+rVV10": 0.295, "r²SCAN": 0.431, "PBEsol": 0.219, "LDA": -0.171, "one-shot HSE06": 0.585, "HSE06": 0.57}], "agreement": {"margin": 0.03, "all methods": {"on_each_member's_sign": {"agree": 0, "disagree": 2}, "on_each_pair's_order": {"agree": 1, "disagree": 0}}, "r²SCAN against r²SCAN+rVV10": {"on_each_member's_sign": {"agree": 1, "disagree": 1}, "on_each_pair's_order": {"agree": 1, "disagree": 0}, "mean_difference": 0.134, "mean_absolute_difference_as_percent_of_the_mean_size": 71.8, "mean_absolute_difference_in_changes_between_members_as_percent_of_their_mean_size": 1.1}, "PBEsol against r²SCAN+rVV10": {"on_each_member's_sign": {"agree": 2, "disagree": 0}, "on_each_pair's_order": {"agree": 1, "disagree": 0}, "mean_difference": -0.059, "mean_absolute_difference_as_percent_of_the_mean_size": 31.6, "mean_absolute_difference_in_changes_between_members_as_percent_of_their_mean_size": 9.1}, "LDA against r²SCAN+rVV10": {"on_each_member's_sign": {"agree": 1, "disagree": 1}, "on_each_pair's_order": {"agree": 1, "disagree": 0}, "mean_difference": -0.423, "mean_absolute_difference_as_percent_of_the_mean_size": 226.8, "mean_absolute_difference_in_changes_between_members_as_percent_of_their_mean_size": 23.1}, "one-shot HSE06 against r²SCAN+rVV10": {"on_each_member's_sign": {"agree": 1, "disagree": 1}, "on_each_pair's_order": {"agree": 1, "disagree": 0}, "mean_difference": 0.295, "mean_absolute_difference_as_percent_of_the_mean_size": 158.2, "mean_absolute_difference_in_changes_between_members_as_percent_of_their_mean_size": 2.7}, "HSE06 against r²SCAN+rVV10": {"on_each_member's_sign": {"agree": 1, "disagree": 1}, "on_each_pair's_order": {"agree": 1, "disagree": 0}, "mean_difference": 0.279, "mean_absolute_difference_as_percent_of_the_mean_size": 149.9, "mean_absolute_difference_in_changes_between_members_as_percent_of_their_mean_size": 2.4}}}, {"quantity": "the mean surface stress, in N/m", "methods_and_checks": ["Single points, in VASP unless another code is named, on r²SCAN+rVV10 structures that the learned potential PET-MAD searched, at 0 K with static nuclei. One-shot HSE06 is HSE06's energy and levels on r²SCAN+rVV10's orbitals, without self-consistency. It hasn't been checked against measurements. A search with twice the effort, from another seed, found a lower form, by over 0.02 J/m², in 3 of 34 films with an ending or moved ions that keep their phase. The largest gain was 0.09 J/m², or 8% of their mean surface energy. The records give the forms so found, but a film with no such start may have missed as much."], "members": [{"member": "n = 1", "note": "The bare film that its change counts from is only metastable, 0.03 J/m² over one that has left the phase, in r²SCAN+rVV10.", "r²SCAN+rVV10": 2.22}, {"member": "n = 2", "note": "The bare film that its change counts from is only metastable, 0.03 J/m² over one that has left the phase, in r²SCAN+rVV10.", "r²SCAN+rVV10": -0.33}]}]}